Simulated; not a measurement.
{"formula": "CaYCuS3", "space_group": "Cmcm", "property": "Seebeck coefficient against doping and temperature", "of": {"carriers": "holes"}, "method": {"name": "Boltzmann equation at a constant relaxation time, on r²SCAN's bands with spin–orbit coupling", "program": "The DFT code and BoltzTraP2 26.3.1", "known_error": "In our only tests with gaps over 1 eV in r²SCAN, on three oxides and TiCoSb, whose gaps reach 2.2 eV, it fell short of all 14 measured coefficients, typically by a third. Our checks add no k-points between the lines that a note describes, so a value can occasionally be off by several times what they show, above all where many bands cross near an edge, as in a supercell."}, "notes": ["Each mass is that of one parabolic band with as many holes and the same conductivity or Seebeck coefficient.", "The values without an axis are for grains of all orientations side by side.", "While one sign of carrier conducts, the coefficient depends on how the relaxation time changes with energy, and not on its length. The second set of values has scattering in proportion to the density of states, which in doped crystals missed measurements by more, nearly always falling short, and sometimes had the wrong sign.", "Doping only moves the Fermi level in the static crystal's bands, which is crude at 10²¹ per cm³. Phonon drag and polarons are left out, and whether the crystal can be so doped or so heated isn't calculated.", "The remaining notes are on the crystal's structure and ground state.", "r²SCAN puts Cu's and Ag's filled d levels too high, so such a compound's gap is typically 0.6 to 1.1 eV too narrow, and can close."], "caution": "Some of these results are doubtful; see the notes after them.", "values": {"net_doping_per_cm3": [1e+18, 1e+19, 1e+20, 1e+21], "seebeck_coefficient_microvolt_per_K": {"300 K": [585, 388, 204, 77], "600 K": [694, 496, 302, 132], "900 K": [749, 552, 355, 170]}, "seebeck_coefficient_with_scattering_by_density_of_states_microvolt_per_K": {"300 K": [504, 309, 136, 28], "600 K": [613, 416, 224, 71], "900 K": [672, 478, 282, 108]}, "seebeck_coefficient_by_axis_microvolt_per_K": {"a": {"300 K": [600, 403, 214, 82], "600 K": [704, 506, 311, 141], "900 K": [759, 562, 365, 179]}, "b": {"300 K": [590, 394, 210, 89], "600 K": [707, 509, 315, 146], "900 K": [762, 564, 368, 180]}, "c": {"300 K": [566, 370, 192, 64], "600 K": [674, 476, 282, 110], "900 K": [728, 530, 334, 150]}}, "conductivity_over_relaxation_time_1e18_per_ohm_m_s": {"300 K": [0.021, 0.21, 2.0, 17], "600 K": [0.018, 0.18, 1.8, 15], "900 K": [0.015, 0.15, 1.5, 13]}, "conductivity_over_relaxation_time_by_axis_1e18_per_ohm_m_s": {"a": {"300 K": [0.027, 0.27, 2.7, 24], "600 K": [0.025, 0.25, 2.5, 23], "900 K": [0.022, 0.22, 2.2, 21]}, "b": {"300 K": [0.0096, 0.095, 0.94, 8.6], "600 K": [0.0088, 0.088, 0.88, 8.3], "900 K": [0.008, 0.08, 0.79, 7.4]}, "c": {"300 K": [0.026, 0.26, 2.4, 18], "600 K": [0.02, 0.19, 1.9, 15], "900 K": [0.015, 0.15, 1.5, 12]}}, "undoped_seebeck_coefficient_microvolt_per_K": {"900 K": -380}, "undoped_seebeck_coefficient_with_scattering_by_density_of_states_microvolt_per_K": {"900 K": -794}, "undoped_seebeck_coefficient_by_axis_microvolt_per_K": {"a": {"900 K": -470}, "b": {"900 K": -412}, "c": {"900 K": null}}, "undoped_conductivity_over_relaxation_time_1e18_per_ohm_m_s": {"900 K": 0.00063}, "undoped_conductivity_over_relaxation_time_by_axis_1e18_per_ohm_m_s": {"a": {"900 K": 0.0011}, "b": {"900 K": 0.00036}, "c": {"900 K": 0.00044}}, "undoped_carriers_of_each_sign_per_cm3": {"900 K": 1.2e+16}, "fermi_level_below_the_valence_band_top_eV": {"300 K": [-0.1, -0.04, 0.03, 0.15], "600 K": [-0.28, -0.16, -0.03, 0.13], "900 K": [-0.48, -0.3, -0.12, 0.09]}, "conductivity_mass_in_electron_masses": {"300 K": [1.4, 1.4, 1.4, 1.7], "600 K": [1.6, 1.6, 1.6, 1.8], "900 K": [1.9, 1.9, 1.9, 2.1]}, "seebeck_mass_in_electron_masses": {"300 K": [2.0, 2.0, 2.1, 2.7], "600 K": [2.4, 2.4, 2.4, 2.6], "900 K": [2.4, 2.4, 2.4, 2.5]}, "highest_power_factor_over_relaxation_time_1e10_W_per_m_K2_s": {"300 K": 10, "600 K": 27, "900 K": 39}, "doping_at_that_power_factor_per_cm3": {"300 K": 6e+20, "600 K": 8e+20, "900 K": 1e+21}, "seebeck_coefficient_at_that_power_factor_microvolt_per_K": {"300 K": 97, "600 K": 147, "900 K": 170}, "with_a_coefficient_of_at_least_100_microvolt_per_K": {"highest_power_factor_over_relaxation_time_1e10_W_per_m_K2_s": {"300 K": 10}, "doping_at_that_power_factor_per_cm3": {"300 K": 5e+20}, "seebeck_coefficient_at_that_power_factor_microvolt_per_K": {"300 K": 103}}, "gap_of_these_bands_eV": 1.53}, "structure": {"cell": {"a": 3.844, "b": 12.569, "c": 10.254}, "sites": [["Ca", "4c", 0, 0.246, 0.25], ["Y", "4a", 0, 0, 0], ["Cu", "4c", 0, 0.5231, 0.25], ["S", "4c", 0, 0.9144, 0.25], ["S", "8f", 0, 0.3599, 0.5764]], "relaxed_in": "r²SCAN", "starting_structure": "a calculated one, made by putting other elements into a structure from the Materials Project or the Crystallography Open Database and relaxing it with the learned potential PET-OMat"}, "ground_state": {"method": "r²SCAN", "program": "dft", "energy_above_hull_meV_per_atom": 0, "magnetic_order": "none"}, "notes_on_the_results": {"notes": ["The bands have a gap of 1.53 eV, against a gap of 1.53 eV without spin–orbit coupling.", "Within 0.3 eV of their top, the valence bands have maxima at Γ (one valley), at Γ (one valley, 0.03 eV lower) and at Γ (one valley, 0.15 eV lower).", "The sums count the calculated bands' states within 1.2 eV of the band edges, with BoltzTraP2's limit on the Fermi function's argument (fd._FD_XMAX) set to 60. For the second set, our script finds the mean squared velocity at each energy in bins of 0.005 meV, on up to eight randomly shifted k-meshes.", "BoltzTraP2 interpolated the bands from 216 k-points that symmetry leaves distinct, and misses further points near the edges by about 1 meV. The crystal's lattice planes lie up to 10.3 Å apart, so each k-point near a band edge was put on a line of 12 across the zone, at right angles to those planes. As a check, the sums were repeated with lines of half as many, and with a Fourier series that is smoother from one line to the next, each time with other random shifts. That changes the given tables of Seebeck coefficients and conductivities by 2% or less, with a coefficient's size taken as at least 86 μV/K and at most 500. Any that it changes by over 5%, or doesn't give, is null, as is an axis's coefficient wherever its conductivity is. So is any mass or power factor that rests on one, or itself changes by over 10%, or whose best doping isn't settled.", "The undoped values hang on the gap, and the coefficient above all on the assumption that electrons and holes have the same relaxation time. At 900 K they hold only for a perfect crystal, since a real one's defects can outnumber so few carriers. At 300 and 600 K so few carriers cross the gap that they aren't given.", "The highest power factor is sought among the dopings of 10¹⁷ to 10²¹ per cm³ that give the coefficient the carriers' own sign, and leave the Fermi level within 0.5 eV of the gap. At 900 K it is still rising at one of those limits. At 300 K its coefficient is under 100 μV/K in size, so the carriers' own conduction of heat would leave a poor thermoelectric."]}, "run_times": {"this_property": ["r²SCAN+SOC single point with band energies, 3 runs (12 atoms, 48 k-points): from 10 s (bands at 4 k-points) to 25 s (bands at 69 k-points) on 16 vCPUs (AMD EPYC), summing to 56 s.", "r²SCAN+SOC single point with band energies (12 atoms, 48 k-points, bands at 145 k-points): 44 s on 16 vCPUs (Intel Xeon).", "BoltzTraP2, band interpolation and Boltzmann transport, 3 runs (12 atoms, 9 bands): from 7 s (126 irreducible k-points) to 9 s (216 irreducible k-points) on 4 vCPUs (AMD EPYC), summing to 24 s.", "BoltzTraP2, band interpolation and search for valleys (12 atoms, 9 bands, 77 irreducible k-points): 3 s on 4 vCPUs (AMD EPYC).", "Together these used 28 vCPU-minutes."]}}